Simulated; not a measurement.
{"formula": "Cs2RbRuCl6", "space_group": "Fm-3m", "property": "orbital make-up of the electronic states", "method": {"name": "r²SCAN+rVV10, with Löwdin's projections of the states", "program": "our DFT code", "known_error": "In our tests on 61 crystals, our DFT code and VASP agreed within 0.05 eV on a centre and 1 point on a share nine times in ten, but another choice of orbitals often changes a share by 10 to 60% of itself, and typically moves a centre by 0.1 eV, or by 0.3 for an early metal's d and 0.7 for a metal's p."}, "notes": ["Our DFT code projects the states on free atoms' orbitals, made orthogonal by Löwdin's method, and our own script averages over energy, so counts and shares are approximate.", "The remaining notes are on the crystal's structure and ground state.", "Without a U, the gap in r²SCAN+rVV10 of a compound with moments on an open d shell can be several times too narrow.", "r²SCAN+rVV10 can choose the wrong magnetic order, or give one to a crystal that really has none."], "caution": "The crystal's structure or ground state is in some doubt; see the notes after the results.", "structure": {"cell": {"a": 10.765}, "sites": [["Cs", "8c", 0.25, 0.25, 0.25], ["Rb", "4a", 0, 0, 0], ["Ru", "4b", 0.5, 0.5, 0.5], ["Cl", "24e", 0.2805, 0, 0]], "relaxed_in": "r²SCAN+rVV10", "starting_structure": "a calculated one from the Alexandria database"}, "values": {"filled_shells": null, "shares_of_the_band_edges_percent": null}, "ground_state": {"method": "r²SCAN+rVV10", "program": "our DFT code", "energy_above_hull_meV_per_atom": 27, "magnetic_order": "ferromagnetic", "kind_of_order_is_decided_in_this_method": false}, "notes_on_the_results": {"notes": ["A run for this analysis departs from the ground state's: the gap between the same k-points is 0.08 eV in place of 0.56. So one of the two isn't converged, or they are in different states. For that reason its figures, which follow, don't count as the crystal's values. Filled states per atom, of the shells that this analysis covers, with their centre, and in brackets their mean energies around the 10% and the 90% mark: Cs 5p, 6.0 electrons at −8.03 eV (−8.09 to −7.97); Rb 4p, 6.0 electrons at −10.49 eV (−10.53 to −10.17); Ru 4d, 6.3 electrons at −2.48 eV (−4.86 to −0.03); Cl 3p, 5.5 electrons at −3.23 eV (−4.80 to −2.01). Energies are from the valence-band top, and states are counted down to −12 eV, or −17 for Cs 5p, Rb 4p and Cl 3p. A shell may have gaps between its marks, and a little weight in a distant band can pull either one far out. The highest energy at which Cs 5p holds most of the states is −7.96 eV, and the next band begins 2.55 eV above that. The highest energy at which Rb 4p holds most of the states is −10.46 eV, and the next band begins 2.30 eV above that.", "A run for this analysis departs from the ground state's: the gap between the same k-points is 0.08 eV in place of 0.56. So one of the two isn't converged, or they are in different states. For that reason its figures, which follow, don't count as the crystal's values. States within 0.3 eV of the valence-band top: 75% Ru 4d, 21% Cl 3p and 4% in other orbitals. The highest filled state itself is 74% Ru 4d, 23% Cl 3p and 3% in other orbitals. States within 0.3 eV of the conduction-band bottom: 74% Ru 4d and 24% Cl 3p. The lowest empty state itself is 74% Ru 4d and 23% Cl 3p. The analysis covers only Ru 4d and Cl 3p, so any other shell, such as the s of Cs, Rb and Ru, counts among the other orbitals, however large its part. The other spin's edge lies 0.36 eV below the top and 1.26 eV above the bottom. The top and the bottom have the same spin.", "The remaining notes are on the crystal's structure and ground state.", "The magnetic order is undecided, since the lowest states are too close to rank with confidence.", "The gap depends on the order: in r²SCAN+rVV10 and on the same k-points, another state, with opposed spins and no net moment, has a gap that is 0.09 eV wider.", "A distortion to a lower symmetry strains the crystal by up to 0.2% and shifts atoms by up to 0.01 Å, which is averaged out in the structure that is given.", "The ground state leaves out spin–orbit coupling, which is strong on Ru, and can change or remove the moments, and with them the order and any gap."]}, "run_times": {"this_property": ["Our DFT code, r²SCAN+rVV10 single point with density of states, 2 runs (40 atoms, 320-point k-mesh for the density of states, spin-polarised): 18 min (48 k-points) and 23 min (144 k-points) on 16 vCPUs (Intel Xeon)."]}}